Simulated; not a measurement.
{"formula": "Mg2IrP", "space_group": "Amm2", "property": "Bader charges", "method": {"name": "r²SCAN, with Bader's analysis of the density", "program": "our DFT code", "known_error": "In our tests on over 100 crystals, our DFT code's and VASP's mean charges of an element differed by 0.01 e in the median, and by about 0.3 e at most, in perchlorates, where our DFT code's match a calculation with all the electrons."}, "notes": ["A Bader charge is not an oxidation state: in a salt it's usually smaller, and in an alloy it also counts how the atoms share the space.", "Our own script averages the atoms' charges, and gives any maximum of the density on a bond between two like atoms of a non-metal or metalloid to those atoms.", "Electrons between the atoms, as in an electride, count as an atom's unless the density has a maximum there.", "The values leave out spin–orbit coupling."], "structure": {"cell": {"a": 3.492, "b": 4.057, "c": 9.791}, "sites": [["Mg", "2a", 0, 0, 0], ["Mg", "2b", 0.5, 0, 0.2992], ["Ir", "2a", 0, 0, 0.717], ["P", "2b", 0.5, 0, 0.5723]], "relaxed_in": "r²SCAN", "starting_structure": "a calculated one from the Alexandria database"}, "values": {"mean_charges_e": {"Mg": 1.6, "Ir": -2.08, "P": -1.13}, "mean_basin_volumes_Å3": {"Mg": 6.2, "Ir": 32.5, "P": 24.6}}, "ground_state": {"method": "r²SCAN", "program": "our DFT code", "energy_above_hull_meV_per_atom": 104, "magnetic_order": "none"}, "run_times": {"this_property": ["Our DFT code, r²SCAN single point with Bader charges (4 atoms, 2,940 k-points): 34 s on 4 vCPUs (AMD EPYC)."]}}